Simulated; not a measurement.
{"material": "amorphous Ta₅₇Ti₄₃ oxide", "nominal_atomic_percent": {"O": 69.56, "Ta": 17.35, "Ti": 13.09}, "how_its_cells_were_made": "The learned potential PET-MAD-S 1.6 cooled 6 melts of about 101 atoms (starting temperature 4100 to 4300 K) at 90 to 94 K/ps, with its pressure corrected to DFT's, to 45% of their starting temperature, and then to 300 K in a few ps. VASP, in r²SCAN+rVV10 without spin, then relaxed each glass's atoms and volume at 0 K. Springs kept the hot anions from pairing. So fast a quench leaves more disorder than a real glass has, and the composition may really crystallise or unmix.", "cell": "Number 6 of 6. One cell's values scatter about the glass's.", "atoms_in_the_cell": {"O": 71, "Ta": 18, "Ti": 13}, "structure": {"method": "A learned potential's quench, last relaxed in r²SCAN+rVV10 by our DFT code.", "cubic_cell_side_angstrom": 10.968, "positions_angstrom": {"O": [[10.4, 5.31, 8.58], [10.27, 10.46, 2.55], [9.08, 6.08, 10.92], [3.98, 9.7, 9.53], [2.17, 0.38, 4.87], [5.46, 2.15, 6.42], [4.95, 0.14, 4.58], [10.14, 0.15, 5.49], [1.56, 3.99, 3.36], [2.58, 9.55, 7.46], [3.31, 0.96, 7.22], [8.76, 1.78, 1.98], [1.15, 0.25, 9.22], [1.41, 3.91, 0.04], [2.35, 2.04, 1.24], [5.32, 9.28, 1.08], [3.4, 7.52, 10.56], [2.58, 6.28, 4.67], [10.34, 4.17, 1.52], [8.38, 2.67, 8.08], [7.21, 0.38, 3.75], [4.29, 4.51, 7.85], [10.79, 2.47, 6.67], [4.78, 0.62, 2.04], [4.93, 7.31, 8.59], [10.44, 8.63, 7.12], [9.1, 8.0, 1.72], [0.75, 9.21, 4.09], [5.85, 2.21, 0.01], [2.48, 6.58, 7.65], [6.31, 4.35, 9.35], [1.04, 4.97, 6.33], [2.46, 5.73, 1.59], [0.5, 6.33, 10.91], [7.73, 0.17, 6.35], [3.04, 8.11, 2.32], [3.3, 3.71, 5.66], [5.58, 8.63, 3.56], [5.15, 10.02, 7.03], [0.57, 8.31, 1.41], [2.13, 3.09, 8.2], [8.17, 2.59, 5.4], [10.96, 1.22, 0.5], [6.69, 9.4, 9.53], [6.45, 1.01, 8.64], [10.86, 3.0, 9.45], [5.77, 2.9, 3.87], [8.59, 3.78, 10.44], [10.93, 6.69, 3.6], [6.37, 6.91, 10.91], [0.03, 1.87, 3.47], [9.63, 10.95, 8.01], [9.01, 8.67, 4.45], [8.01, 3.95, 3.28], [9.64, 8.0, 9.3], [6.69, 4.66, 1.19], [3.31, 1.4, 10.09], [6.91, 4.64, 6.62], [7.59, 10.28, 1.55], [6.93, 5.76, 4.22], [4.72, 5.87, 3.1], [8.41, 1.06, 10.46], [4.87, 6.29, 6.16], [10.05, 9.81, 10.72], [7.71, 8.73, 7.12], [10.09, 4.28, 4.53], [7.65, 6.28, 8.55], [9.12, 6.12, 6.17], [1.27, 8.53, 9.44], [3.44, 8.75, 5.13], [4.27, 3.57, 1.78]], "Ta": [[7.28, 2.33, 9.73], [2.96, 8.06, 8.63], [0.84, 5.3, 4.46], [10.44, 4.64, 10.58], [0.46, 0.11, 4.12], [6.01, 10.29, 2.7], [5.85, 5.66, 7.83], [10.71, 9.63, 8.91], [3.66, 10.46, 5.78], [1.3, 1.96, 10.48], [4.01, 7.53, 3.72], [9.17, 0.16, 1.03], [5.4, 8.43, 10.45], [6.03, 4.52, 2.9], [9.7, 3.11, 2.87], [8.15, 4.76, 5.2], [9.04, 9.48, 6.09], [9.13, 1.61, 6.82]], "Ti": [[2.99, 0.08, 8.8], [10.37, 8.4, 3.08], [6.65, 10.28, 7.88], [3.26, 5.5, 6.32], [4.3, 1.88, 0.87], [0.57, 3.75, 7.73], [2.42, 3.93, 1.74], [7.34, 5.37, 10.6], [6.42, 1.57, 4.93], [2.03, 7.27, 0.84], [9.3, 6.69, 7.94], [10.08, 7.75, 0.26], [3.9, 2.82, 7.05]]}}, "density": {"method": "The volume that VASP's r²SCAN+rVV10 gave after the learned potential's quench.", "known_error": "It was 4% from the measured density (root mean square) in 45 oxide glasses and dense films.", "g_per_cm3": 6.31}, "thermal_conductivity": {"method": "Calculated by the harmonic theory of Allen and Feldman, in r²SCAN+rVV10 without spin, by our plane-wave PAW DFT code. That relaxed the cell's atoms again at its volume, to 0.003 eV/Å, and found its force constants by perturbation theory, at 500 eV and Γ. They were interpolated to 4×4×4 wavevectors, with the long-ranged forces of the Born charges. A mode's diffusivity sums its couplings to the others by the heat flux, and we gave that sum's delta function a Gaussian's standard deviation of 1.1 meV, which is four spacings of the lower half of the modes. The modes have Bose–Einstein statistics, and the structure is frozen at every temperature. Anharmonicity, the long free paths of sound waves, any electrons' heat and a film's interfaces are left out.", "known_error": "It usually reads low, and it failed its check on films. For about 55 bulk oxide glasses at room temperature, it gave a median 0.8 of the measured value, and 0.65 to 1.1 for eight in ten. About a quarter of those were measured as diffusivities, which we multiplied by our own heat capacities. For 19 oxide and nitride films the median was 0.8 too, but that range was 0.5 to 1.6, and it predicted the changes between one laboratory's films no better than assuming none. In–Zn and In–Ga–Zn oxides read 0.45 to 0.75, and no oxide of Hf or Zr could be checked. Other temperatures are nearly unchecked, and the cold values can be much lower still, as Si₃N₄'s was at 100 K.", "at_300_k_w_per_m_k": 0.814, "along_x_y_and_z_at_300_k_w_per_m_k": [0.789, 0.86, 0.792], "by_temperature_w_per_m_k": {"100 K": 0.399, "150 K": 0.554, "200 K": 0.668, "250 K": 0.752, "300 K": 0.814, "400 K": 0.895, "500 K": 0.943, "600 K": 0.972}}, "dielectric_response": {"method": "Perturbation theory in r²SCAN+rVV10 by our DFT code, on a shifted 2×2×2 mesh, with the ions' part from the harmonic modes at Γ. One soft mode can dominate that part in a cell.", "known_error": "These weren't themselves checked against measurements. In 356 oxide cells both constants were a median 2% above those of a method in VASP, whose static constant erred by about 25% against measured oxides. That one was 1.6 to 1.8 times too high for five of nine films with much La or Zr, and only 0.4 to 0.6 of the four highest measured constants, those of Nb₂O₅, SrTa₂O₆, LaLuO₃ and a bismuth borate.", "electronic_dielectric_constant": 4.74, "static_dielectric_constant": 23.6, "mean_born_charges_e": {"O": -2.58, "Ta": 6.47, "Ti": 5.13}}, "run_times": ["r²SCAN+rVV10 relaxation, perturbation theory with a field and Allen–Feldman sums in our DFT code (102 atoms): 556 s on 16 vCPUs (AMD EPYC)."]}